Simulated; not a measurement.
{"formula": "In2TeO6", "space_group": "P321", "property": "effective masses", "method": {"name": "r²SCAN without spin–orbit coupling or phonons, as the bare bands' conductivity masses, averaged over each edge's carriers at 300 K", "program": "The DFT code and BoltzTraP2 26.3.1"}, "notes": ["A carrier's mass is the harmonic mean over directions.", "The distance to the next band is the least at one k-point, among the states within 0.1 eV of the edge.", "Coordinates of k are in the reciprocal axes of the conventional cell.", "The remaining notes are on the crystal's structure and ground state.", "The gap of an oxide of Zn, Cd, In or tetravalent Sn in r²SCAN is often half the real one."], "caution": "Some of these results are doubtful; see the notes after them.", "values": {"electron_mass_mₑ": 0.25, "electron_masses_by_direction_mₑ": {"in the ab plane": 0.24, "along c": 0.26}, "electron_density_of_states_mass_mₑ": 0.24, "effective_density_of_conduction_states_at_300_K_per_cm3": 3e+18, "conduction_bottom_at": "Γ", "distance_to_the_next_conduction_band_eV": 2.79, "hole_mass_mₑ": 7.0, "hole_masses_by_direction_mₑ": {"in the ab plane": 13, "along c": 3.7}, "hole_density_of_states_mass_mₑ": 12, "effective_density_of_valence_states_at_300_K_per_cm3": 1e+21, "valence_top_at": "near k = (0, 0, 0.27)", "distance_to_the_next_valence_band_eV": 0.0}, "structure": {"cell": {"a": 8.924, "c": 4.844}, "sites": [["In", "3e", 0.3698, 0, 0], ["In", "3f", 0.7064, 0, 0.5], ["Te", "1a", 0, 0, 0], ["Te", "2d", "1/3", "2/3", 0.4912], ["O", "6g", 0.0864, 0.2058, 0.2195], ["O", "6g", 0.1285, 0.5887, 0.2675], ["O", "6g", 0.2207, 0.46, 0.7148]], "relaxed_in": "r²SCAN", "starting_structure": "a calculated one from the Materials Project"}, "ground_state": {"method": "r²SCAN", "program": "dft", "energy_above_hull_meV_per_atom": 0, "magnetic_order": "none"}, "notes_on_the_results": {"notes": ["HSE06 puts the valence top at Γ, so the holes' masses may differ from these.", "The remaining notes are on the crystal's structure and ground state.", "An estimate puts this formula's other structure higher. It rests on a stored DFT result in the DFT code's r²SCAN+rVV10, shifted by a fit to the scale of the DFT code's r²SCAN. Only the shift depends on a structure that a learned potential relaxed."], "on_the_method": {"known_error": "We have no test on bands as narrow as its holes', whose masses depend strongly on the functional, and whose real carriers often hop as small polarons, while in our tests the electrons' masses of 12 semiconductors were 8% off HSE06's."}}, "run_times": {"this_property": ["r²SCAN single point with band energies, 6 runs (27 atoms, 36 k-points): from 15 s (bands at 31 k-points) to 1.8 min (bands at 320 k-points) on 16 vCPUs (AMD EPYC), summing to 6.1 min.", "r²SCAN single point with band energies (27 atoms, 36 k-points, bands at 1 k-point): 28 s on 4 vCPUs (AMD EPYC).", "BoltzTraP2, band interpolation and Boltzmann transport (27 atoms, 10 bands, 423 irreducible k-points): 21 s on 4 vCPUs (AMD EPYC).", "Together these used 1.7 vCPU-hours."]}}